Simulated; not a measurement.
{"formula": "Nb2C", "space_group": "Pnma", "property": "an error bar on a formation energy", "method": {"name": "BEEF-vdW's ensemble, starting from the crystal as relaxed in r²SCAN", "program": "VASP 6.6.1", "settings": {"compare": "elements"}, "run_in": "BEEF-vdW", "as_run": ["Energies in BEEF-vdW, by VASP. Each spread is one standard deviation over its ensemble of functionals, with the structures and densities held.", "The crystal was relaxed again in BEEF-vdW, without spin, as its ground state had no moments, and its volume grew by 0.4%."], "by_quantity": ["formation energy: BEEF-vdW, with its ensemble's spread"], "in_general": "The crystal, its elements and competing phases are relaxed in BEEF-vdW, which has an ensemble of variants (Wellendorff et al., 2012). All variants are GGAs with the same dispersion, so their spread misses shared errors. Of our 124 nonmagnetic compounds, 65% had a measured enthalpy within one spread. BEEF-vdW's formation enthalpies averaged 0.18 eV per atom too shallow for insulators, 0.12 for carbides, nitrides and borides, and about right for intermetallics. VASP gives the energies, their parts, forces and stresses, and ASE makes the ensemble's members from the parts. Our own scripts step the structures to their minima, take differences between phases, and work out the members' spread and shares.", "caveats": ["This is the form with its C ordered in Pnma. Other orderings have been reported."]}, "notes": ["Energies in BEEF-vdW, by VASP. Each spread is one standard deviation over its ensemble of functionals, with the structures and densities held.", "It wasn't set against any competing phase."], "structure": {"cell": {"a": 10.973, "b": 3.093, "c": 4.976}, "sites": [["Nb", "4c", 0.0461, 0.25, 0.246], ["Nb", "4c", 0.2033, 0.25, 0.7348], ["C", "4c", 0.3757, 0.25, 0.4902]], "relaxed_in": "r²SCAN", "starting_structure": "a calculated one from the Materials Project"}, "values": {"formation_energy_in_BEEF-vdW_in_eV_per_atom": -0.496, "spread_of_the_formation_energy_over_BEEF-vdW's_ensemble_in_eV_per_atom": 0.142}, "notes_on_the_results": {"notes": ["The crystal was relaxed again in BEEF-vdW, without spin, as its ground state had no moments, and its volume grew by 0.4%.", "Formation energy: −0.496 eV per atom, with a spread of 0.142, from bcc Nb (space group Im-3m) and graphite (space group P6_3/mmc)."], "on_the_method": {"uncertainty_of_the_calculation": {"formation energy": "0.14 eV per atom"}}}, "run_times": {"this_calculation": ["VASP, BEEF-vdW single point, 2 runs (12 atoms): 56 s (30 k-points, light settings) and 3.0 min (264 k-points) on 16 vCPUs.", "The learned potential PET-OMat, finite-difference Hessian to precondition DFT's relaxation, 2 runs (12 atoms): 7 to 8 s each on 4 vCPUs (Intel Xeon).", "VASP, BEEF-vdW relaxation, 2 runs (12 atoms, 3 steps): 6.8 min (112 k-points) and 8.1 min (264 k-points) on 16 vCPUs.", "VASP, BEEF-vdW single point with its error ensemble, 3 runs: from 22 s (1 atom, 19×19×19 k-mesh) to 5.8 min (12 atoms, 264 k-points) on 16 vCPUs (AMD EPYC), summing to 6.7 min.", "Together these used 6.8 vCPU-hours."]}}